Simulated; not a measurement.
{"formula": "Y6PtSe2S3", "space_group": "C2/m", "property": "surface energy and work function", "of": {"face": "(0 0 1)", "termination": "half a plane of S, with Y at 0.75 Å and Se at 1.27 Å beneath it as cut"}, "method": {"name": "r²SCAN on a slab", "program": "dft", "known_error": "In our r²SCAN tests, work functions were 0.2 eV too low on average and up to 0.7 (37 faces of 16 crystals), and five elements' mean surface energies within 21% of measurement; compounds' are untested."}, "notes": ["The surface stress is rough: in our test on one face of a metal, it went from 0.8 to 1.9 N/m with the mesh and the thickness.", "The cut leaves half of one plane on each side, and a face that ends in a whole plane can have very different values.", "The slab is bare and stoichiometric. A learned potential (PET-OMat) chose its cut and starting positions, from which r²SCAN relaxed it. A reconstruction may have been missed, and no other thickness was tried.", "The values leave out spin–orbit coupling."], "structure": {"cell": {"a": 17.531, "b": 3.951, "c": 8.098, "beta": 103.01}, "sites": [["Y", "4i", 0.1634, 0, 0.5948], ["Y", "4i", 0.1657, 0, 0.0735], ["Y", "4i", 0.4971, 0, 0.2405], ["Pt", "2a", 0, 0, 0], ["Se", "4i", 0.3317, 0, 0.6608], ["S", "2c", 0, 0, 0.5], ["S", "4i", 0.3293, 0, 0.1663]], "relaxed_in": "r²SCAN", "starting_structure": "a calculated one from the Alexandria database", "slab": {"atoms": 48, "thickness_A": 15.8, "surface_cell": {"a": 3.95, "b": 17.53, "gamma": 90.0}}}, "values": {"surface_energy_J_per_m2": 1.12, "work_function_eV": 3.62, "tensile_surface_stress_averaged_over_directions_N_per_m": 0.2, "outer_atoms_move_out_from_slab_middle_A": {"S": -0.11}}, "ground_state": {"method": "r²SCAN", "program": "dft", "energy_above_hull_meV_per_atom": 21, "magnetic_order": "none"}, "notes_on_the_results": {"notes": ["The cut breaks 11.5 Y–Se (2.88 Å) and 8.7 Y–S (2.79 to 2.88 Å) bonds per nm², for the two new faces together.", "Another cut of this face gives 1.04 J/m², as the mean of its two sides.", "Another cut of this face gives 1.12 J/m², as the mean of its two sides."]}, "run_times": {"this_property": ["The learned potential PET-OMat, first guess at the structure, which DFT may not use (12 atoms): 9 s on 4 vCPUs (AMD EPYC).", "The learned potential PET-OMat, screening and relaxations of candidate slabs, 3 runs (at most 112 atoms): from 47 s (1 face) to 5.2 min (17 faces) on 16 vCPUs (AMD EPYC), summing to 6.9 min.", "r²SCAN relaxation in a fixed cell, 5 runs (cell with vacuum): from 34 s (24 atoms, 50 k-points, 5 steps) to 6.2 min (48 atoms, 20 k-points, 6 steps) on 16 vCPUs (Intel Xeon), summing to 14 min.", "r²SCAN single point, 9 runs: from 50 s (12 atoms, 784 k-points) to 2.9 min (48 atoms, 56 k-points, cell with vacuum) on 16 vCPUs (Intel Xeon), summing to 14 min.", "Together these used 9.2 vCPU-hours.", "These runs were for 5 cuts of its faces together."]}}